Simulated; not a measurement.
{"formula": "Ca3Cr2Ti3O12", "space_group": "Ia-3d", "property": "lattice thermal conductivity", "of": {"temperature_K": 600}, "method": {"name": "the phonons' Boltzmann equation with three-phonon, four-phonon and isotope scattering but none by spins, and wave-like tunnelling between branches, on forces from r²SCAN+U", "program": "The DFT code, phono3py 4.13 and FourPhonon 1.3, with our own scripts for the force constants", "known_error": "In our test of r²SCAN near 300 K on 44 crystals that are bonded in three dimensions, it lay typically 13% above single crystals' measured values and 50% above polycrystals', and one in ten was off by a factor of 2. None of those was a metal or a magnet, or held hydrogen."}, "notes": ["The crystal is taken as perfectly ordered, and any mixing of its elements on one kind of site, as in a solid solution, would usually lower the conductivity, and greatly if their masses differ widely.", "The conductivity is a mean over directions, for the perfect lattice as it is at 0 K, whether or not that survives to this temperature.", "The force constants were fitted to the forces in 18 randomly displaced supercells, with Born charges found by perturbation theory with PBEsol+U, on the crystal as relaxed in that, with a U of 2.8 eV on Cr.", "The strongest bonds set the cubic forces' share, which says little of a loosely held atom.", "The carriers' medians are weighted by the heat that each mode carries, and that of the free path needn't be the product of the other two. These medians follow whichever modes still carry the heat, so more scattering can raise them.", "Branches are counted from the lowest at each wavevector.", "The phonons' mesh has 125 wavevectors, and a listed mode's share of the heat is that of all its equivalent wavevectors together. The modes nearest Γ also stand for the longer waves that the mesh misses, so their shares, and those of the lowest frequencies, depend on the mesh.", "Tunnelling between branches is in the conductivity, and is left out of the shares of the heat and of the medians.", "The heat capacity and the diffusivity too are the vibrations' alone.", "Wavevectors q are in the reciprocal axes of the conventional cell.", "The remaining notes are on the crystal's structure and ground state.", "In our tests on oxides, the gap in r²SCAN with a U missed measured ones by 0.5 eV on average, and was about as often too wide as too narrow.", "r²SCAN+U can choose the wrong magnetic order, or give one to a crystal that really has none."], "caution": "The crystal's structure or ground state is in some doubt; see the notes after the results.", "structure": {"cell": {"a": 12.458}, "sites": [["Ca", "24c", 0.125, 0, 0.25], ["Cr", "16a", 0, 0, 0], ["Ti", "24d", 0.375, 0, 0.25], ["O", "96h", 0.0319, 0.0501, 0.649]], "relaxed_in": "r²SCAN+U (U = 1 eV on Cr and 1.4 eV on Ti)", "starting_structure": "a calculated one from the Materials Project"}, "values": {"conductivity_W_per_m_K": 3.1, "isotopically_pure_conductivity_W_per_m_K": 3.1, "conductivity_in_100_nm_grains_W_per_m_K": 2.6, "frequency_below_which_heat_is_carried_in_100_nm_grains_cm-1": {"50%": 69, "90%": 226}, "percent_of_heat_by_the_lowest_three_branches_in_100_nm_grains": 68, "lattice_thermal_diffusivity_mm2_per_s": 0.97, "isochoric_heat_capacity_MJ_per_m3_K": 3.15, "heat_carriers": {"median_free_path_nm": 21, "median_speed_km_per_s": 3.9, "median_lifetime_ps": 4.4, "percent_of_heat_capacity_that_carries_half_the_heat": 0.39}, "frequency_below_which_heat_is_carried_cm-1": {"50%": 59, "90%": 188}, "percent_of_heat_by_frequency_cm-1": {"0 to 50": 24, "50 to 100": 52, "100 to 150": 11, "150 to 200": 3, "200 to 250": 2, "250 to 300": 2, "300 to 350": 1, "over 350": 4}, "percent_of_heat_by_branch": {"1": 32, "2": 17, "3": 26, "4": 2, "5": 3, "6": 1, "7 to 240": 19}, "modes_that_carry_the_most_heat": [{"branch": 1, "at": "q = (1/5, 1/5, 0)", "equivalent_wavevectors": 12, "frequency_cm-1": 30, "speed_km_per_s": 4.0, "lifetime_ps": 23, "percent_of_heat": 14.2}, {"branch": 3, "at": "q = (1/5, 1/5, 0)", "equivalent_wavevectors": 12, "frequency_cm-1": 57, "speed_km_per_s": 7.3, "lifetime_ps": 6.3, "percent_of_heat": 13.4}, {"branch": 3, "at": "q = (2/5, 1/5, 1/5)", "equivalent_wavevectors": 24, "frequency_cm-1": 96, "speed_km_per_s": 6.6, "lifetime_ps": 2.7, "percent_of_heat": 6.8}, {"branch": 1, "at": "q = (2/5, 1/5, 1/5)", "equivalent_wavevectors": 24, "frequency_cm-1": 54, "speed_km_per_s": 4.1, "lifetime_ps": 6.0, "percent_of_heat": 5.8}, {"branch": 1, "at": "q = (3/5, 1/5, 0)", "equivalent_wavevectors": 24, "frequency_cm-1": 66, "speed_km_per_s": 3.7, "lifetime_ps": 6.0, "percent_of_heat": 4.3}, {"branch": 2, "at": "q = (2/5, 1/5, 1/5)", "equivalent_wavevectors": 24, "frequency_cm-1": 56, "speed_km_per_s": 4.1, "lifetime_ps": 4.2, "percent_of_heat": 4.3}, {"branch": 2, "at": "q = (1/5, 1/5, 0)", "equivalent_wavevectors": 12, "frequency_cm-1": 34, "speed_km_per_s": 4.4, "lifetime_ps": 5.3, "percent_of_heat": 4.2}, {"branch": 1, "at": "q = (2/5, 0, 0)", "equivalent_wavevectors": 6, "frequency_cm-1": 42, "speed_km_per_s": 3.9, "lifetime_ps": 12, "percent_of_heat": 3.0}], "heat_capacity_weighted_anharmonic_linewidth_percent_of_frequency": 3.8, "cubic_forces_at_classical_thermal_displacements_percent_of_harmonic": 21, "four_phonon_percent_of_heat_carrying_phonons_scattering": 8, "tunnelling_percent_of_conductivity": 39}, "ground_state": {"method": "r²SCAN+U", "program": "dft", "energy_above_hull_meV_per_atom": 21, "magnetic_order": "ferrimagnetic", "kind_of_order_is_decided_in_this_method": false}, "notes_on_the_results": {"notes": ["The forces are those of the ferrimagnetic state that was calculated, at 0 K. Its spins then have less symmetry than the crystal, so the fit averages the force constants over their domains, and misses the harmonic forces by 0.1%. Heat that the spins carry is left out, and so is their scattering of phonons. That scattering would lower the lattice's part, above all where the spins are disordered. In our test at 300 K, MnF₂, MnO and MnTe, and NiO and Fe₂O₃ with a U, came out at 0.7 to 1.4 times their measured conductivities, but Cr₂O₃ at 3.4 times.", "The conductivity would be 6% higher without four-phonon scattering, and unchanged in the relaxation-time approximation.", "Our own correction for the longest sound waves, which phono3py's mesh samples poorly, gives 11% of the conductivity.", "The grains' walls are taken to scatter every phonon. The conductivity in grains includes 1.2 W/(m K) of tunnelling, which was calculated again with the walls' scattering added to the modes' widths.", "Tunnelling isn't calculated again for the mean values without four-phonon scattering and with one isotope of each element, but is held at 1.2 W/(m K).", "By the fitted force constants, the lowest optical mode at Γ is 114 cm⁻¹, with 37% of its kinetic energy on Ca, 34% on O, 16% on Cr and 13% on Ti; and the lowest mode of the waves that double the cell, at N, is 74 cm⁻¹, moving the atoms mostly across the wavevector, with 33% of its kinetic energy on O, 26% on Ti, 23% on Ca and 18% on Cr. A mode can be low because its atoms are heavy, so these shares needn't show which atom is held most loosely.", "A separate calculation of its harmonic spectrum, by frozen waves, found no imaginary mode at its own wavevectors.", "The remaining notes are on the crystal's structure and ground state.", "The magnetic order is undecided, since the lowest states are too close to rank with confidence.", "The gap depends on the order: in r²SCAN+U and on the same k-points, another state, with opposed spins and no net moment, has a gap that is 0.22 eV wider."]}, "run_times": {"this_property": ["Drawing of randomly displaced supercells: 4 s on 4 vCPUs (AMD EPYC).", "r²SCAN+U single point, 22 runs (spin-polarised): from 89 s (240 atoms, 2 k-points) to 5.5 min (400 atoms, 2 k-points) on 16 vCPUs (AMD EPYC), summing to 66 min.", "PBEsol+U single point, 2 runs (80 atoms, spin-polarised): 68 s (3×3×3 k-mesh) and 1.8 min (48 k-points) on 16 vCPUs (AMD EPYC).", "PBEsol+U relaxation (80 atoms, 3×3×3 k-mesh, spin-polarised, 8 steps): 2.0 min on 16 vCPUs (AMD EPYC).", "PBEsol+U single point with band energies, 2 runs (80 atoms, 48 k-points, spin-polarised): 1.8 min (bands at 18 k-points) and 2.6 min (bands at 37 k-points) on 16 vCPUs (AMD EPYC).", "PBEsol+U DFPT permittivity and Born charges with their ground state (80 atoms, 3×3×3 k-mesh, further k-points of its own for the field's response, spin-polarised): 11 min on 16 vCPUs (AMD EPYC).", "phono3py and FourPhonon, phonon Boltzmann transport with three-phonon scattering and randomly sampled four-phonon processes, after a fit of force constants to given forces (80 atoms, 125 three-phonon q-points): 11 min on 32 vCPUs (Intel Xeon).", "Together these used 29 vCPU-hours."]}}